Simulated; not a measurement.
{"formula": "La9ScIn2", "space_group": "P4/mmm", "property": "relaxed structure and formation energy", "method": {"name": "r²SCAN", "program": "dft", "known_error": "On alloys and other crystals with few anions or none in our tests, it missed measured formation enthalpies by 0.05 eV per atom and volumes by 1.5% on average. Its competing phases and elements may have used any of our builds. Put on one zero, their energies agreed within 0.13 meV per atom in nine of ten, but about one magnetic run in fifty ended in another state."}, "notes": ["A learned potential took the relaxation's first steps, and DFT finished it. No distortion of lower symmetry was looked for, except any that an order of spins or orbitals brings, so the crystal may be unstable against one.", "The hull is built from a list of measured and predicted phases of these elements, in the same method. Most of those were relaxed by a learned potential and then loosely by DFT, which in a few left the potential's cell as it was.", "In our tests the cohesive energies of 22 transition metals missed by 0.4 eV per atom on average, and a compound carries its elements' errors in proportion.", "The states at the Fermi level are averaged over about 0.1 eV.", "A label such as La1 counts that element's sites, in the structure's order.", "The formation energy is relative to double hcp La, hcp Sc (ferromagnetic in r²SCAN, unlike the real metal; the moments lower that metal by about 40 meV per Sc atom) and tetragonal In.", "Our list of phases has no other structure of this formula, so none was compared."], "caution": "Some of these results are doubtful; see the notes after them.", "structure": {"cell": {"a": 5.089, "c": 15.372}, "sites": [["La", "1a", 0, 0, 0], ["La", "2e", 0, 0.5, 0.5], ["La", "2g", 0, 0, 0.3333], ["La", "4i", 0, 0.5, 0.1684], ["Sc", "1c", 0.5, 0.5, 0], ["In", "2h", 0.5, 0.5, 0.3363]], "relaxed_in": "r²SCAN", "before_relaxation": {"source": "a calculated one from the Alexandria database", "space_group": "P4/mmm", "cell": {"a": 5.073, "c": 15.343}, "sites": [["La", "1a", 0, 0, 0], ["La", "2e", 0, 0.5, 0.5], ["La", "2g", 0, 0, 0.3336], ["La", "4i", 0, 0.5, 0.1681], ["Sc", "1c", 0.5, 0.5, 0], ["In", "2h", 0.5, 0.5, 0.3357]]}}, "values": {"formation_energy_eV_per_atom": -0.231, "energy_above_hull_meV_per_atom": 30, "cohesive_energy_eV_per_atom": 3.91, "band_gap_eV": 0.0, "states_at_fermi_level_per_eV_per_atom": 1.03, "unenhanced_sommerfeld_coefficient_mJ_per_K2_per_mol_of_atoms": 2.43, "density_g_per_cm3": 6.36, "volume_Å3_per_atom": 33.17, "magnetic_order": "antiferromagnetic", "kind_of_order_is_decided_in_this_method": true, "net_moment_μB_per_formula_unit": 0.0, "dimensions_of_bonding": 3, "is_polar": false, "nearest_neighbours_Å": {"La–In": 3.58, "La–La": 3.59, "La–Sc": 3.6}, "neighbours": {"La1": "4 Sc at 3.60 Å and 8 La at 3.63 Å [cuboctahedron]", "La2": "4 In at 3.58 Å and 8 La (4 at 3.60 and 4 at 3.61 Å) [cuboctahedron]", "La3": "8 La (4 at 3.59 and 4 at 3.61 Å) and 4 In at 3.60 Å [cuboctahedron]", "La4": "8 La (2 at 3.59, 4 at 3.60 and 2 at 3.63 Å), 2 In at 3.62 Å and 2 Sc at 3.63 Å [cuboctahedron]", "Sc": "12 La (4 at 3.60 and 8 at 3.63 Å) [cuboctahedron]", "In": "12 La (4 at 3.58, 4 at 3.60 and 4 at 3.62 Å) [cuboctahedron]"}, "lowest_mixture_of_other_formulas": [{"formula": "La3In", "space_group": "P6_3/mmc", "share_of_atoms": 0.667, "formation_energy_eV_per_atom": -0.392, "structure_is_by_analogy": true}, {"formula": "La", "share_of_atoms": 0.25}, {"formula": "Sc", "share_of_atoms": 0.083}], "energy_above_that_mixture_meV_per_atom": 30}, "notes_on_the_results": {"notes": ["The La₃In in the mixture lies 6 meV per atom below a measured form, which is in space group Pm-3m (COD 1538828).", "DFT often gives a metal weak moments that the real one lacks, so this one's may not be real."]}, "run_times": {"relaxation_and_ground_state": ["The learned potential PET-MAD, first guess at the structure, which DFT may not use (12 atoms): 14 s on 4 vCPUs (Intel Xeon).", "r²SCAN single point, 13 runs (12 atoms): from 10 s (100 k-points, light settings) to 46 s (100 k-points, spin-polarised, light settings) on 4 vCPUs (AMD EPYC), summing to 6.1 min.", "r²SCAN single point, 6 runs (spin-polarised): from 16 s (12 atoms, 100 k-points, light settings) to 76 s (12 atoms, 256 k-points) on 16 vCPUs (AMD EPYC), summing to 4.0 min.", "r²SCAN relaxation, 2 runs (12 atoms, 128 k-points, spin-polarised, 6 steps): 45 to 47 s each on 16 vCPUs (AMD EPYC).", "r²SCAN single point with band energies (12 atoms, 256 k-points, bands at 78 k-points, spin-polarised): 1.7 min on 16 vCPUs (AMD EPYC).", "Together these used 2.3 vCPU-hours."]}}